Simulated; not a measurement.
{"subject": "A step of wet etching: the Si–Ge bond of SiF₃–GeH₃, attacked in water by F⁻, with 3 further water molecules", "context": "The cluster is a free molecule that stands for one site of SiGe, with no lattice to hold it. The etchant is met in ammonium fluoride and buffered HF. Clusters and etchants are crossed systematically, so this needn't be a workable etch, and one step's rate isn't a film's etch rate.", "cluster_smiles": "F[Si:1](F)(F)[GeH3:2]", "etchant_smiles": "[F-:3]", "numbered_atoms": "1 is the centre, 2 leaves it, and 3 or an atom like it attacks. Protons on N, O, S and halogens are free to move, so the names are of the starting forms.", "total_charge": -1, "method": {"search": "A learned potential (OrbMol-v2), with a correction for the solvent that we fitted to DFT, searched at random for the complexes, intermediates and saddles, with protons passing directly or by way of the other molecules. It kept only paths on which the named etchant breaks the named bond, though a water may bind the centre too, and which leave the cluster's other bonds whole. So an attack by another of the molecules, on another bond or on a capping group may be faster. Most of that search ran on a quicker network that we taught to copy the potential, which then refined the lowest. All structures are closed shells, so no path by way of radicals, or of the solid's own electrons and holes, was searched.", "structures_and_vibrations": "B3LYP-D4 in PySCF, in a C-PCM continuum of water with SMD's radii (but at least 2 Å for metals), then converged the lowest candidates, followed each saddle downhill to both its ends by relaxations in short steps, and gave the vibrations, by differences of its forces. Its basis is def2-SVP on H to F, and def2-TZVP on heavier atoms without the main groups' f functions, with diffuse functions on N, chalcogens and halogens. Every structure, vibration and energy here is from DFT or beyond. ", "energies": "Final energies are single points by PySCF, in the def2-TZVPD basis with density fitting, in SMD's continuum of water at 25 °C, with SMD18's radii for Br and I and at least 2 Å for each metal. Elements past Kr have def2's scalar-relativistic core potentials, and there is no other relativity, no spin–orbit coupling and no counterpoise correction. The second continuum is C-PCM, with 1.2 times the van der Waals radii (1.32 Å for H, and at least 2.4 Å for metals) and no surface tensions. The values in a vacuum are on the same structures. There most ions with two or more negative charges don't bind their last electrons, which only the basis holds in. CCSD(T) is a composite estimate of its basis limit in a vacuum, with ωB97M-V's solvation energy added: Hartree–Fock in quadruple zeta, MP2's correlation extrapolated from triple and quadruple zeta (both by PySCF), and Psi4's DLPNO-CCSD(T) less its local MP2 in triple zeta, with its normal cut-offs, but for a tight one on pairs and looser ones on triples. The bases are jun-cc-pV(n+d)Z for H, B to F and Al to Cl, cc-pwCVnZ for the d block, and aug-cc-pwCVnZ less its highest diffuse shell for the heavier p block, with core potentials from Cu on. The d block's outer cores and the heavier p block's d shells are correlated, and other cores are frozen. On 14 small reactions of ours, the local approximation was 0.014 eV (0.6% of their mean size) from canonical CCSD(T) on average, and at most 0.04 eV (3%), and bound every complex a little too weakly.", "charges_and_bond_orders": "Charges, Wiberg's bond orders (both in intrinsic atomic orbitals) and frontier levels are ωB97M-V's in SMD. Atoms are numbered by their lines in that point's own structure, and angles are in degrees.", "free_energies": "A free energy adds to each method's energy the zero-point and thermal terms of a rigid rotor and harmonic oscillator, with Grimme's free-rotor entropy for soft modes, at 1 mol/L. Each state is the lowest arrangement that was found for it, with no symmetry number or entropy of conformers, so values are for one bond. Changes of conformer and of hydrogen bonds, the moves of protons away from an intermediate's centre or within the reactants' and products' complexes, and a metal's uptake of water are all taken to be fast.", "barriers_and_rates": "The barrier is the largest rise in free energy along the path, from the separate reactants, their complex, or any intermediate that is reached before that rise's top. B3LYP-D4, with estimated thermal terms, judges which minima off the path are so reached. But where such a minimum seemed deep enough to raise the barrier, and its way in lay within about 30 kJ/mol of that top, ωB97M-V at 25 °C settles it for all methods. Every method's barrier is along the path that is lowest by ωB97M-V, which needn't be its own lowest. Rates are Eyring's, with no tunnelling or recrossing. The continuum is that of pure water at 25 °C at every temperature, which is a rough stand-in for a hot or concentrated bath, and its own entropy is counted in the energy. Bringing molecules together costs a gas's entropy here, so a barrier from the separate reactants probably grows too fast with temperature, by roughly 15 kJ/mol in 100 K, and these rates give no reliable activation energy."}, "known_errors": "These calculations missed their check against measurements, in every method. On 31 measured rates of molecules in water, ωB97M-V's barriers are 13 kJ/mol (17%) off on average, which is over a hundredfold in rate. It orders 49 of 53 clearly different pairs of molecules' rates rightly, but its differences are about as far off as the measured ones are large. Against 19 etch rates of Si, Ge and their compounds, each taken as one site's barrier, it's 27 kJ/mol (30%) off, and orders only 16 of 21 clear pairs rightly, so it doesn't predict selectivities. Its 22 activation energies are 30 kJ/mol (51%) too low on average. No molecule tested an oxidation, fluoride's attack on Si, or any bond of Si or Ge but Si–O, and nothing tested HfO₂, ZrO₂, a low-k film or any III–V compound but AlN. For bonds of Ge, ωB97M-V rightly makes SiGe slower than Si in TMAH, but with a barrier 40 kJ/mol (46%) too high. That of Ge in H₂O₂ is 57 (83%) too high, which wrongly makes it slower than Si there, though it really etches far faster. In our own tests, three new searches in place of the one, with an earlier and less thorough way of following them up, moved 102 barriers by 4 kJ/mol (6%) on average, 13 of them by over 10, and by at most 26. Converging and vibrating the structures again in a triple-zeta basis on every atom moved 21 smaller cases' barriers by 1.2 kJ/mol (1.4%) on average, and by at most 4. The forces leave out the grid's response. Adding it, on a finer grid, moved 34 structures' free energies by 0.3 kJ/mol on average (0.4% of a typical barrier), and by at most 3.", "separate_reactants": {"about": "The zero of every level is the cluster alone at 1 mol/L, and the etchant together with its waters at 1 mol/L, each in the continuum.", "cluster": {"centre": "Si2", "centre's_charge": 1.71, "centre's_neighbours": [{"atoms": "Si2–Ge5", "group": "GeH₃, which leaves", "length_ang": 2.375, "bond_order": 0.94, "charge": 0.2}, {"atoms": "Si2–F1", "group": "F", "length_ang": 1.605, "bond_order": 0.64, "charge": -0.58, "hydrogen_bonds_accepted": 0, "angle_from_the_leaving_atom": 114}, {"atoms": "Si2–F3", "group": "F", "length_ang": 1.605, "bond_order": 0.64, "charge": -0.58, "hydrogen_bonds_accepted": 0, "angle_from_the_leaving_atom": 114}, {"atoms": "Si2–F4", "group": "F", "length_ang": 1.605, "bond_order": 0.64, "charge": -0.58, "hydrogen_bonds_accepted": 0, "angle_from_the_leaving_atom": 114}], "highest_filled_eV": -11.028, "lowest_empty_eV": 0.856}, "etchant_with_its_waters": {"molecules": "F⁻ + 3 H₂O", "highest_filled_eV": -11.043, "imaginary_modes_counted_as_real_per_cm": ["44i"]}}, "mechanism": "associative: the centre takes a new group, and the bond breaks afterwards", "lowest_path_found": [{"point": "held point 1", "what": "No lower saddle was found for this part, in which Si2–F6 forms. In its place this is the structure relaxed with Si2–F6 held apart, from which DFT falls to the bonded side when it's let go.", "force_left_on_that_bond_eV_per_ang": 0.12, "free_energy_at_25_C_kJ_per_mol": {"ωB97M-V": 30.7, "PBE0-D3(BJ)": 33.4, "r²SCAN-D4": 28.5, "LC-ωPBE-D3(BJ)": 33.7, "CCSD(T)": 33.4, "ωB97M-V in C-PCM": 35.4}, "energy_without_thermal_terms_by_ωB97M-V_kJ_per_mol": -25.5, "centre": "Si2", "centre's_charge": 1.7, "centre's_neighbours": [{"atoms": "Si2–Ge5", "group": "GeH₃, which leaves", "length_ang": 2.376, "bond_order": 0.94, "charge": 0.2}, {"atoms": "Si2–F1", "group": "F", "length_ang": 1.606, "bond_order": 0.64, "charge": -0.57, "hydrogen_bonds_accepted": 0, "angle_from_the_leaving_atom": 115}, {"atoms": "Si2–F3", "group": "F", "length_ang": 1.606, "bond_order": 0.64, "charge": -0.57, "hydrogen_bonds_accepted": 0, "angle_from_the_leaving_atom": 116}, {"atoms": "Si2–F4", "group": "F", "length_ang": 1.61, "bond_order": 0.64, "charge": -0.58, "hydrogen_bonds_accepted": 0, "angle_from_the_leaving_atom": 112}, {"atoms": "Si2–F6", "group": "F", "length_ang": 3.276, "bond_order": 0, "charge": -0.68, "hydrogen_bonds_accepted": 3, "angle_from_the_leaving_atom": 68}], "other_imaginary_modes_counted_as_real_per_cm": ["7i"]}, {"point": "intermediate 1", "what": "an adduct", "molecules": "GeSiH₃F₄⁻ + 3 H₂O", "free_energy_at_25_C_kJ_per_mol": {"ωB97M-V": -22.6, "PBE0-D3(BJ)": -17.6, "r²SCAN-D4": -23.2, "LC-ωPBE-D3(BJ)": -16.2, "CCSD(T)": -19.3, "ωB97M-V in C-PCM": -28.8}, "energy_without_thermal_terms_by_ωB97M-V_kJ_per_mol": -90.7, "centre": "Si2", "centre's_charge": 1.72, "centre's_neighbours": [{"atoms": "Si2–Ge5", "group": "GeH₃, which leaves", "length_ang": 2.392, "bond_order": 0.88, "charge": 0.1}, {"atoms": "Si2–F1", "group": "F", "length_ang": 1.654, "bond_order": 0.58, "charge": -0.59, "hydrogen_bonds_accepted": 1, "angle_from_the_leaving_atom": 124}, {"atoms": "Si2–F3", "group": "F", "length_ang": 1.642, "bond_order": 0.6, "charge": -0.6, "hydrogen_bonds_accepted": 0, "angle_from_the_leaving_atom": 123}, {"atoms": "Si2–F4", "group": "F", "length_ang": 1.706, "bond_order": 0.5, "charge": -0.65, "hydrogen_bonds_accepted": 0, "angle_from_the_leaving_atom": 90}, {"atoms": "Si2–F6", "group": "F", "length_ang": 1.734, "bond_order": 0.47, "charge": -0.63, "hydrogen_bonds_accepted": 1, "angle_from_the_leaving_atom": 92}], "imaginary_modes_counted_as_real_per_cm": ["11i"]}, {"point": "saddle 1", "what": "Between the two ends of its descents, Si2–O7 forms.", "unstable_mode_per_cm": "73i", "that_mode_mostly_changes": ["Si2–O7"], "free_energy_at_25_C_kJ_per_mol": {"ωB97M-V": -3.8, "PBE0-D3(BJ)": 6.8, "r²SCAN-D4": -4.1, "LC-ωPBE-D3(BJ)": 7.2, "CCSD(T)": 3.3, "ωB97M-V in C-PCM": -16.2}, "energy_without_thermal_terms_by_ωB97M-V_kJ_per_mol": -75.4, "centre": "Si2", "centre's_charge": 1.72, "centre's_neighbours": [{"atoms": "Si2–Ge5", "group": "GeH₃, which leaves", "length_ang": 2.404, "bond_order": 0.86, "charge": 0.1}, {"atoms": "Si2–F1", "group": "F", "length_ang": 1.702, "bond_order": 0.51, "charge": -0.65, "hydrogen_bonds_accepted": 0, "angle_from_the_leaving_atom": 90}, {"atoms": "Si2–F3", "group": "F", "length_ang": 1.662, "bond_order": 0.57, "charge": -0.61, "hydrogen_bonds_accepted": 0, "angle_from_the_leaving_atom": 152}, {"atoms": "Si2–F4", "group": "F", "length_ang": 1.653, "bond_order": 0.56, "charge": -0.62, "hydrogen_bonds_accepted": 0, "angle_from_the_leaving_atom": 107}, {"atoms": "Si2–F6", "group": "F", "length_ang": 1.731, "bond_order": 0.47, "charge": -0.62, "hydrogen_bonds_accepted": 1, "angle_from_the_leaving_atom": 90}, {"atoms": "Si2–O7", "group": "OH₂", "length_ang": 2.671, "bond_order": 0.1, "charge": -0.79, "hydrogen_bonds_accepted": 0, "angle_from_the_leaving_atom": 79}]}, {"point": "intermediate 2", "what": "an adduct", "molecules": "GeSiH₅OF₄⁻ + 2 H₂O", "free_energy_at_25_C_kJ_per_mol": {"ωB97M-V": -13.5, "PBE0-D3(BJ)": -3.8, "r²SCAN-D4": -16.7, "LC-ωPBE-D3(BJ)": -4.0, "CCSD(T)": -3.0, "ωB97M-V in C-PCM": -22.2}, "energy_without_thermal_terms_by_ωB97M-V_kJ_per_mol": -91.8, "centre": "Si2", "centre's_charge": 1.74, "centre's_neighbours": [{"atoms": "Si2–Ge5", "group": "GeH₃, which leaves", "length_ang": 2.452, "bond_order": 0.78, "charge": 0.01}, {"atoms": "Si2–F1", "group": "F", "length_ang": 1.708, "bond_order": 0.49, "charge": -0.65, "hydrogen_bonds_accepted": 0, "angle_from_the_leaving_atom": 89}, {"atoms": "Si2–F3", "group": "F", "length_ang": 1.689, "bond_order": 0.53, "charge": -0.64, "hydrogen_bonds_accepted": 0, "angle_from_the_leaving_atom": 176}, {"atoms": "Si2–F4", "group": "F", "length_ang": 1.691, "bond_order": 0.52, "charge": -0.64, "hydrogen_bonds_accepted": 0, "angle_from_the_leaving_atom": 92}, {"atoms": "Si2–F6", "group": "F", "length_ang": 1.725, "bond_order": 0.47, "charge": -0.62, "hydrogen_bonds_accepted": 1, "angle_from_the_leaving_atom": 92}, {"atoms": "Si2–O7", "group": "OH₂", "length_ang": 1.993, "bond_order": 0.34, "charge": -0.71, "hydrogen_bonds_accepted": 0, "angle_from_the_leaving_atom": 91}]}, {"point": "saddle 2", "what": "Between the two ends of its descents, Si2–Ge5 breaks.", "unstable_mode_per_cm": "42i", "that_mode_mostly_changes": ["Si2–Ge5"], "free_energy_at_25_C_kJ_per_mol": {"ωB97M-V": 28.7, "PBE0-D3(BJ)": 38.2, "r²SCAN-D4": 20.8, "LC-ωPBE-D3(BJ)": 58.0, "CCSD(T)": 32.2, "ωB97M-V in C-PCM": 23.6}, "energy_without_thermal_terms_by_ωB97M-V_kJ_per_mol": -44.9, "centre": "Si2", "centre's_charge": 2.05, "centre's_neighbours": [{"atoms": "Si2–Ge5", "group": "GeH₃, which leaves", "length_ang": 3.713, "bond_order": 0.08, "charge": -0.38}, {"atoms": "Si2–F1", "group": "F", "length_ang": 1.644, "bond_order": 0.59, "charge": -0.6, "hydrogen_bonds_accepted": 0, "angle_from_the_leaving_atom": 81}, {"atoms": "Si2–F3", "group": "F", "length_ang": 1.658, "bond_order": 0.56, "charge": -0.62, "hydrogen_bonds_accepted": 0, "angle_from_the_leaving_atom": 82}, {"atoms": "Si2–F4", "group": "F", "length_ang": 1.622, "bond_order": 0.6, "charge": -0.6, "hydrogen_bonds_accepted": 0, "angle_from_the_leaving_atom": 173}, {"atoms": "Si2–F6", "group": "F", "length_ang": 1.658, "bond_order": 0.56, "charge": -0.62, "hydrogen_bonds_accepted": 0, "angle_from_the_leaving_atom": 82}, {"atoms": "Si2–O7", "group": "OH₂", "length_ang": 1.758, "bond_order": 0.53, "charge": -0.72, "hydrogen_bonds_accepted": 0, "angle_from_the_leaving_atom": 69}]}, {"point": "intermediate 3", "what": "an intermediate with the bond broken and a new group on the centre", "molecules": "SiH₂OF₄ + GeH₃⁻ + 2 H₂O", "free_energy_at_25_C_kJ_per_mol": {"ωB97M-V": 6.6, "PBE0-D3(BJ)": 8.2, "r²SCAN-D4": -7.6, "LC-ωPBE-D3(BJ)": 29.0, "CCSD(T)": 9.0, "ωB97M-V in C-PCM": -5.2}, "energy_without_thermal_terms_by_ωB97M-V_kJ_per_mol": -53.9, "centre": "Si2", "centre's_charge": 2.08, "centre's_neighbours": [{"atoms": "Si2–Ge5", "group": "GeH₃, which leaves", "length_ang": 6.088, "bond_order": 0, "charge": -0.37}, {"atoms": "Si2–F1", "group": "F", "length_ang": 1.673, "bond_order": 0.54, "charge": -0.64, "hydrogen_bonds_accepted": 0, "angle_from_the_leaving_atom": 91}, {"atoms": "Si2–F3", "group": "F", "length_ang": 1.628, "bond_order": 0.61, "charge": -0.6, "hydrogen_bonds_accepted": 0, "angle_from_the_leaving_atom": 120}, {"atoms": "Si2–F4", "group": "F", "length_ang": 1.673, "bond_order": 0.54, "charge": -0.64, "hydrogen_bonds_accepted": 0, "angle_from_the_leaving_atom": 85}, {"atoms": "Si2–F6", "group": "F", "length_ang": 1.628, "bond_order": 0.61, "charge": -0.6, "hydrogen_bonds_accepted": 0, "angle_from_the_leaving_atom": 122}, {"atoms": "Si2–O7", "group": "OH₂", "length_ang": 1.704, "bond_order": 0.59, "charge": -0.75, "hydrogen_bonds_accepted": 0, "angle_from_the_leaving_atom": 3}], "imaginary_modes_counted_as_real_per_cm": ["6i"]}, {"point": "saddle 3", "what": "Between the two ends of its descents, H13 moves from O9 to Ge5 and H16 moves from O8 to O9.", "unstable_mode_per_cm": "451i", "that_mode_mostly_changes": ["O9–H16", "O8–H16"], "free_energy_at_25_C_kJ_per_mol": {"ωB97M-V": 6.8, "PBE0-D3(BJ)": 7.2, "r²SCAN-D4": -9.5, "LC-ωPBE-D3(BJ)": 27.5, "CCSD(T)": 10.7, "ωB97M-V in C-PCM": -4.7}, "energy_without_thermal_terms_by_ωB97M-V_kJ_per_mol": -51.5, "centre": "Si2", "centre's_charge": 2.08, "centre's_neighbours": [{"atoms": "Si2–Ge5", "group": "GeH₃, which leaves", "length_ang": 6.041, "bond_order": 0, "charge": -0.35}, {"atoms": "Si2–F1", "group": "F", "length_ang": 1.631, "bond_order": 0.6, "charge": -0.6, "hydrogen_bonds_accepted": 0, "angle_from_the_leaving_atom": 122}, {"atoms": "Si2–F3", "group": "F", "length_ang": 1.677, "bond_order": 0.53, "charge": -0.65, "hydrogen_bonds_accepted": 0, "angle_from_the_leaving_atom": 86}, {"atoms": "Si2–F4", "group": "F", "length_ang": 1.679, "bond_order": 0.53, "charge": -0.64, "hydrogen_bonds_accepted": 0, "angle_from_the_leaving_atom": 92}, {"atoms": "Si2–F6", "group": "F", "length_ang": 1.632, "bond_order": 0.6, "charge": -0.6, "hydrogen_bonds_accepted": 0, "angle_from_the_leaving_atom": 121}, {"atoms": "Si2–O8", "group": "OH₂", "length_ang": 1.69, "bond_order": 0.62, "charge": -0.78, "hydrogen_bonds_accepted": 0, "angle_from_the_leaving_atom": 2}], "other_changing_bonds": [{"atoms": "O8–H16", "length_ang": 1.169, "bond_order": 0.45}, {"atoms": "O9–H13", "length_ang": 1.026, "bond_order": 0.67}, {"atoms": "O9–H16", "length_ang": 1.246, "bond_order": 0.38}], "other_imaginary_modes_counted_as_real_per_cm": ["23i"]}, {"point": "the products' complex", "molecules": "SiHOF₄⁻ + GeH₄ + 2 H₂O", "free_energy_at_25_C_kJ_per_mol": {"ωB97M-V": -119.2, "PBE0-D3(BJ)": -99.3, "r²SCAN-D4": -118.4, "LC-ωPBE-D3(BJ)": -106.7, "CCSD(T)": -116.9, "ωB97M-V in C-PCM": -127.6}, "energy_without_thermal_terms_by_ωB97M-V_kJ_per_mol": -183.9, "centre": "Si2", "centre's_charge": 2.04, "centre's_neighbours": [{"atoms": "Si2–Ge5", "group": "GeH₄, which leaves", "length_ang": 4.241, "bond_order": 0, "charge": 0.39}, {"atoms": "Si2–F1", "group": "F", "length_ang": 1.726, "bond_order": 0.48, "charge": -0.63, "hydrogen_bonds_accepted": 1}, {"atoms": "Si2–F3", "group": "F", "length_ang": 1.641, "bond_order": 0.59, "charge": -0.61, "hydrogen_bonds_accepted": 0}, {"atoms": "Si2–F4", "group": "F", "length_ang": 1.64, "bond_order": 0.58, "charge": -0.61, "hydrogen_bonds_accepted": 0}, {"atoms": "Si2–F6", "group": "F", "length_ang": 1.689, "bond_order": 0.52, "charge": -0.65, "hydrogen_bonds_accepted": 0}, {"atoms": "Si2–O9", "group": "OH", "length_ang": 1.644, "bond_order": 0.75, "charge": -0.94, "hydrogen_bonds_accepted": 0}]}], "barrier": {"at_25_C_kJ_per_mol": {"ωB97M-V": 51.3, "PBE0-D3(BJ)": 55.7, "r²SCAN-D4": 43.9, "LC-ωPBE-D3(BJ)": 74.2, "CCSD(T)": 51.5, "ωB97M-V in C-PCM": 52.5}, "range_over_the_methods_kJ_per_mol": 30.3, "that_range_as_percent_of_ωB97M-V's_barrier": 59, "by_ωB97M-V_it_runs": "from intermediate 1 to saddle 2", "its_parts_by_ωB97M-V_kJ_per_mol": {"energy_in_a_vacuum": 79.6, "the_continuum": -33.8, "zero_point_energy": -2.2, "thermal_enthalpy": -6.0, "minus_T_times_entropy": 13.8}, "the_same_rise_by_the_structures'_B3LYP-D4_kJ_per_mol": 65.9}, "rates": [{"celsius": 25, "barrier_by_ωB97M-V_kJ_per_mol": 51.3, "log10_of_the_rate_per_second_with_1_mol_per_L_of_etchant": {"ωB97M-V": 3.8, "PBE0-D3(BJ)": 3.0, "r²SCAN-D4": 5.1, "LC-ωPBE-D3(BJ)": -0.2, "CCSD(T)": 3.8, "ωB97M-V in C-PCM": 3.6}}, {"celsius": 80, "barrier_by_ωB97M-V_kJ_per_mol": 53.7, "log10_of_the_rate_per_second_with_1_mol_per_L_of_etchant": {"ωB97M-V": 4.9, "PBE0-D3(BJ)": 4.3, "r²SCAN-D4": 6.0, "LC-ωPBE-D3(BJ)": 1.5, "CCSD(T)": 4.9, "ωB97M-V in C-PCM": 4.8}}], "no_reactants'_complex": "By ωB97M-V at 25 °C, the lowest that was found lies above both the separate reactants and a saddle or held point that leads on from it, so it's left out, and the path starts from the separate reactants.", "another_path": {"mechanism": "associative: the centre takes a new group, and the bond breaks afterwards", "points": ["held point 1", "intermediate 1", "saddle 1", "intermediate 2", {"point": "saddle 4", "what": "Between the two ends of its descents, Si2–Ge5 breaks and H17 moves from O7 to O9.", "unstable_mode_per_cm": "146i", "that_mode_mostly_changes": ["O7–H17", "O9–H17"], "free_energy_at_25_C_kJ_per_mol": {"ωB97M-V": 35.8, "PBE0-D3(BJ)": 42.1, "r²SCAN-D4": 22.1, "LC-ωPBE-D3(BJ)": 58.5, "CCSD(T)": 49.0, "ωB97M-V in C-PCM": 29.7}, "energy_without_thermal_terms_by_ωB97M-V_kJ_per_mol": -31.4, "centre": "Si2", "centre's_charge": 1.99, "centre's_neighbours": [{"atoms": "Si2–Ge5", "group": "GeH₃, which leaves", "length_ang": 3.209, "bond_order": 0.19, "charge": -0.36}, {"atoms": "Si2–F1", "group": "F", "length_ang": 1.672, "bond_order": 0.54, "charge": -0.62, "hydrogen_bonds_accepted": 0, "angle_from_the_leaving_atom": 74}, {"atoms": "Si2–F3", "group": "F", "length_ang": 1.644, "bond_order": 0.57, "charge": -0.62, "hydrogen_bonds_accepted": 0, "angle_from_the_leaving_atom": 171}, {"atoms": "Si2–F4", "group": "F", "length_ang": 1.664, "bond_order": 0.56, "charge": -0.62, "hydrogen_bonds_accepted": 0, "angle_from_the_leaving_atom": 79}, {"atoms": "Si2–F6", "group": "F", "length_ang": 1.663, "bond_order": 0.54, "charge": -0.63, "hydrogen_bonds_accepted": 0, "angle_from_the_leaving_atom": 91}, {"atoms": "Si2–O7", "group": "OH", "length_ang": 1.747, "bond_order": 0.56, "charge": -0.8, "hydrogen_bonds_accepted": 1, "angle_from_the_leaving_atom": 85}], "other_changing_bonds": [{"atoms": "O7–H17", "length_ang": 1.291, "bond_order": 0.34}, {"atoms": "O9–H17", "length_ang": 1.133, "bond_order": 0.49}]}, {"point": "intermediate 4", "what": "an intermediate with the bond broken and a new group on the centre", "molecules": "SiHOF₄⁻ + GeH₃⁻ + H₃O⁺ + H₂O", "free_energy_at_25_C_kJ_per_mol": {"ωB97M-V": 15.6, "PBE0-D3(BJ)": 17.3, "r²SCAN-D4": 1.9, "LC-ωPBE-D3(BJ)": 37.7, "CCSD(T)": 21.5, "ωB97M-V in C-PCM": 8.5}, "energy_without_thermal_terms_by_ωB97M-V_kJ_per_mol": -52.3, "centre": "Si2", "centre's_charge": 2.06, "centre's_neighbours": [{"atoms": "Si2–Ge5", "group": "GeH₃, which leaves", "length_ang": 5.109, "bond_order": 0, "charge": -0.36}, {"atoms": "Si2–F1", "group": "F", "length_ang": 1.636, "bond_order": 0.59, "charge": -0.61, "hydrogen_bonds_accepted": 0, "angle_from_the_leaving_atom": 121}, {"atoms": "Si2–F3", "group": "F", "length_ang": 1.689, "bond_order": 0.52, "charge": -0.65, "hydrogen_bonds_accepted": 0, "angle_from_the_leaving_atom": 66}, {"atoms": "Si2–F4", "group": "F", "length_ang": 1.684, "bond_order": 0.52, "charge": -0.65, "hydrogen_bonds_accepted": 0, "angle_from_the_leaving_atom": 114}, {"atoms": "Si2–F6", "group": "F", "length_ang": 1.636, "bond_order": 0.59, "charge": -0.61, "hydrogen_bonds_accepted": 0, "angle_from_the_leaving_atom": 116}, {"atoms": "Si2–O8", "group": "OH", "length_ang": 1.674, "bond_order": 0.67, "charge": -0.84, "hydrogen_bonds_accepted": 1, "angle_from_the_leaving_atom": 25}]}, {"point": "saddle 5", "what": "Between the two ends of its descents, H17 moves from O7 to O9 and H18 moves from O9 to Ge5.", "unstable_mode_per_cm": "562i", "that_mode_mostly_changes": ["O9–H17", "O7–H17"], "free_energy_at_25_C_kJ_per_mol": {"ωB97M-V": 10.4, "PBE0-D3(BJ)": 10.5, "r²SCAN-D4": -6.0, "LC-ωPBE-D3(BJ)": 30.4, "CCSD(T)": 17.8, "ωB97M-V in C-PCM": 2.4}, "energy_without_thermal_terms_by_ωB97M-V_kJ_per_mol": -50.5, "note": "By ωB97M-V, with the thermal terms, it lies under a neighbouring minimum, and so is no barrier from that side.", "centre": "Si2", "centre's_charge": 2.06, "centre's_neighbours": [{"atoms": "Si2–Ge5", "group": "GeH₃, which leaves", "length_ang": 5.086, "bond_order": 0, "charge": -0.34}, {"atoms": "Si2–F1", "group": "F", "length_ang": 1.638, "bond_order": 0.59, "charge": -0.61, "hydrogen_bonds_accepted": 0, "angle_from_the_leaving_atom": 117}, {"atoms": "Si2–F3", "group": "F", "length_ang": 1.693, "bond_order": 0.52, "charge": -0.65, "hydrogen_bonds_accepted": 0, "angle_from_the_leaving_atom": 65}, {"atoms": "Si2–F4", "group": "F", "length_ang": 1.686, "bond_order": 0.52, "charge": -0.65, "hydrogen_bonds_accepted": 0, "angle_from_the_leaving_atom": 116}, {"atoms": "Si2–F6", "group": "F", "length_ang": 1.638, "bond_order": 0.59, "charge": -0.61, "hydrogen_bonds_accepted": 0, "angle_from_the_leaving_atom": 120}, {"atoms": "Si2–O8", "group": "OH", "length_ang": 1.669, "bond_order": 0.68, "charge": -0.86, "hydrogen_bonds_accepted": 1, "angle_from_the_leaving_atom": 27}], "other_changing_bonds": [{"atoms": "Ge5–H18", "length_ang": 2.216, "bond_order": 0.21}, {"atoms": "O7–H17", "length_ang": 1.205, "bond_order": 0.42}, {"atoms": "O9–H17", "length_ang": 1.213, "bond_order": 0.42}, {"atoms": "O9–H18", "length_ang": 1.034, "bond_order": 0.66}]}, "the products' complex"], "barrier_at_25_C_kJ_per_mol": {"ωB97M-V": 58.4, "PBE0-D3(BJ)": 59.7, "r²SCAN-D4": 45.3, "LC-ωPBE-D3(BJ)": 74.7, "CCSD(T)": 68.3, "ωB97M-V in C-PCM": 58.5}}, "net_reaction": {"about": "That bond's reaction with the neutral reagent, between separate molecules in the continuum with no explicit water, each at 1 mol/L but for water, which is pure. Against eight measured equilibria, ωB97M-V's net reactions are 28 kJ/mol (109%) too favourable for the four in which HF replaces a borate's OH, and 6 (47%) off on average for the rest. Against the NBS tables (Wagman et al., J. Phys. Chem. Ref. Data 11, Suppl. 2, 1982), ωB97M-V in SMD hydrates a lone HF 14 kJ/mol (43%) too weakly, and a water 4 kJ/mol (16%) too strongly, which by itself makes the side with HF too high.", "smiles": "F + F[Si](F)(F)[GeH3] >> F[Si](F)(F)F + [GeH4]", "free_energy_at_25_C_kJ_per_mol": {"ωB97M-V": -112.9, "PBE0-D3(BJ)": -99.6, "r²SCAN-D4": -118.3, "LC-ωPBE-D3(BJ)": -102.7, "CCSD(T)": -116.9, "ωB97M-V in C-PCM": -119.3}, "energy_without_thermal_terms_by_ωB97M-V_kJ_per_mol": -106.6}, "other_saddles_or_held_points": {"about": "These are the structures' own B3LYP-D4 energies, with no thermal terms, above the separate reactants. None is on the paths above.", "list": [{"between": ["the products' complex", "intermediate 2"], "is_a_saddle": true, "energy_kJ_per_mol": -3.5, "changing_bonds_ang": ["Si–Ge 3.25", "Ge–H 2.61", "O–H 1.40", "O–H 1.08"]}]}, "starts_in_the_search": 8070, "series": ["Si–GeH₃, with F or GeH₃ on the centre, in which what changes is the number of GeH₃ groups on the centre", "Si–GeH₃, with H or F on the centre, in which what changes is the number of F groups on the centre", "Si–GeH₃, with OH or F on the centre, in which what changes is the number of F groups on the centre", "MF₃–M′H₃, in which what changes is the elements M and M′", "SiF₃–GeH₃ with each etchant"], "structures_ang": {"the separate cluster": ["F -0.537 0.198 -2.225", "Si 0.325 -0.375 -0.998", "F 0.239 -1.971 -1.153", "F 1.845 -0.012 -1.363", "Ge -0.368 0.425 1.128", "H -0.158 1.944 1.137", "H 0.503 -0.270 2.182", "H -1.849 0.060 1.293"], "held point 1": ["F 0.069 2.443 -0.412", "Si 0.837 1.355 -1.311", "F 2.156 0.974 -0.478", "F 1.402 2.220 -2.545", "Ge -0.489 -0.480 -2.029", "F -0.290 -0.388 1.224", "O -2.456 -1.794 1.044", "O -0.076 1.763 2.651", "O 1.952 -1.689 1.221", "H 0.122 -1.775 -1.489", "H -1.919 -0.261 -1.526", "H -0.456 -0.468 -3.567", "H -2.715 -1.734 0.114", "H -1.622 -1.247 1.102", "H -0.163 0.936 2.098", "H 0.016 2.474 2.001", "H 2.544 -1.143 0.684", "H 1.088 -1.188 1.218"], "intermediate 1": ["F -1.085 -1.687 1.084", "Si -1.902 -0.632 0.107", "F -3.282 -1.279 -0.501", "F -2.753 -0.049 1.466", "Ge -1.166 1.591 -0.382", "F -1.033 -1.282 -1.245", "O 1.638 -0.912 -1.736", "O 1.364 -0.989 2.469", "O 2.455 0.566 0.432", "H -0.368 1.719 -1.697", "H -2.375 2.550 -0.471", "H -0.266 2.124 0.757", "H 1.934 1.384 0.433", "H 2.165 0.085 -0.382", "H 0.675 -1.047 -1.610", "H 0.519 -1.280 2.087", "H 1.713 -0.430 -2.574", "H 1.765 -0.431 1.762"], "saddle 1": ["F -0.967 2.170 -2.072", "Si 0.171 0.957 -1.710", "F -0.646 -0.066 -2.733", "F 1.332 1.554 -2.723", "Ge 0.545 1.974 0.436", "F 1.135 -0.403 -1.244", "O -1.808 -0.126 -0.280", "O -0.947 -1.309 2.058", "O 1.460 -1.997 0.940", "H 1.198 1.048 1.491", "H 1.496 3.199 0.315", "H -0.748 2.526 1.086", "H -2.027 -0.857 -0.876", "H 1.374 -1.447 0.133", "H -1.536 -0.564 0.564", "H 1.499 -2.911 0.618", "H -1.455 -2.106 2.272", "H -0.076 -1.640 1.726"], "intermediate 2": ["F -0.389 1.834 2.221", "Si -1.078 1.076 0.854", "F -1.747 2.556 0.393", "F -2.501 0.623 1.648", "Ge 0.049 -1.011 1.479", "F -1.583 0.415 -0.657", "O 0.534 1.699 -0.138", "O -0.416 -1.302 -2.409", "O 1.862 -0.079 -1.539", "H -0.285 -1.464 2.936", "H 1.609 -0.974 1.471", "H -0.284 -2.275 0.626", "H -0.498 -2.213 -2.088", "H 1.163 2.153 0.447", "H 1.119 -0.621 -1.909", "H -0.928 -0.763 -1.768", "H 1.066 1.013 -0.658", "H 2.309 -0.666 -0.909"], "saddle 2": ["F -1.082 -3.007 -0.254", "Si -0.437 -1.939 0.816", "F 1.082 -2.333 0.281", "F -0.380 -2.733 2.228", "Ge -0.397 0.217 -2.206", "F -1.932 -1.250 1.015", "O 0.223 -0.352 1.183", "O 2.407 0.472 0.153", "O -1.143 1.799 1.047", "H 1.099 0.840 -2.157", "H -1.045 1.582 -1.620", "H -0.610 0.694 -3.728", "H 1.144 -0.063 0.821", "H -0.386 0.477 1.202", "H 2.070 0.674 -0.747", "H -1.224 1.850 0.070", "H 2.667 1.332 0.523", "H -2.056 1.739 1.373"], "intermediate 3": ["F -2.493 0.714 1.979", "Si -1.313 1.876 1.740", "F -2.418 2.917 1.151", "F -0.085 2.973 1.445", "Ge 1.743 -1.795 -2.035", "F -1.012 1.933 3.339", "O -0.504 0.778 0.719", "O -1.257 -1.572 0.150", "O 1.607 1.153 -0.515", "H 0.440 -2.654 -1.629", "H 2.754 -2.994 -1.732", "H 1.602 -2.122 -3.593", "H -0.853 -0.173 0.503", "H 0.421 0.979 0.213", "H 2.368 1.224 0.085", "H -2.122 -1.591 -0.292", "H -0.625 -1.934 -0.510", "H 1.746 0.288 -1.019"], "saddle 3": ["F 0.842 -1.192 3.684", "Si 1.553 -0.769 2.278", "F 1.629 0.830 2.780", "F 1.448 -2.353 1.730", "Ge -1.654 1.270 -2.419", "F 3.182 -0.842 2.217", "O -0.333 -1.832 -0.863", "O 0.640 -0.265 0.948", "O -0.095 1.959 0.368", "H -3.224 1.367 -2.682", "H -1.576 -0.306 -2.734", "H -1.223 1.706 -3.891", "H -0.612 1.834 -0.510", "H 0.341 -2.331 -1.351", "H 0.294 -0.926 0.255", "H 0.293 0.825 0.708", "H -0.758 -1.255 -1.532", "H -0.746 2.282 1.015"], "the products' complex": ["F 1.676 1.163 -0.082", "Si 1.149 1.102 1.561", "F 2.657 1.576 2.003", "F 0.083 2.298 1.208", "Ge -2.596 -0.287 0.136", "F 0.668 1.166 3.179", "O 0.912 0.225 -2.517", "O 0.764 -1.979 -0.855", "O 0.745 -0.488 1.469", "H -4.042 -0.147 -0.376", "H -2.510 0.269 1.567", "H -2.203 -1.775 0.134", "H 1.678 0.236 -3.111", "H 0.784 -1.295 -1.565", "H 0.826 -0.950 0.601", "H 1.207 0.697 -1.710", "H -1.652 0.498 -0.786", "H -0.148 -2.308 -0.857"], "saddle 4": ["F -0.694 1.941 1.807", "Si -1.281 1.312 0.374", "F -2.060 2.663 -0.147", "F -2.551 0.625 1.202", "Ge 0.194 -1.126 1.851", "F -1.613 0.343 -0.936", "O 0.283 1.608 -0.345", "O 0.301 -1.957 -1.434", "O 1.253 0.312 -2.148", "H 1.527 -0.489 2.454", "H 0.694 -2.643 1.965", "H -0.618 -1.140 3.222", "H 0.055 -1.675 -0.517", "H 0.952 1.988 0.245", "H 0.875 0.593 -2.999", "H 0.962 -2.657 -1.308", "H 0.801 0.943 -1.323", "H 0.919 -0.640 -1.962"], "intermediate 4": ["F 3.561 -0.353 1.509", "Si 2.103 0.360 1.710", "F 1.566 -0.985 2.579", "F 2.640 1.701 0.845", "Ge -2.136 -1.784 -0.172", "F 1.916 1.292 3.042", "O 0.411 1.570 -1.451", "O 0.872 0.175 0.591", "O -1.771 0.738 -2.301", "H -3.205 -1.930 1.007", "H -2.067 -3.348 -0.494", "H -0.872 -1.829 0.826", "H -1.982 -0.044 -1.696", "H 1.100 1.392 -2.116", "H 0.628 0.999 -0.606", "H 0.244 -0.571 0.709", "H -0.528 1.235 -1.839", "H -2.480 1.383 -2.142"], "saddle 5": ["F 3.320 -0.609 1.833", "Si 1.966 0.309 1.907", "F 1.192 -0.917 2.781", "F 2.751 1.531 1.052", "Ge -2.216 -1.606 -0.263", "F 1.827 1.306 3.199", "O 0.561 1.556 -1.506", "O 0.801 0.252 0.713", "O -1.318 0.479 -2.581", "H -3.557 -1.562 0.598", "H -2.134 -3.195 -0.352", "H -1.244 -1.500 1.010", "H -1.009 -0.035 -3.347", "H 0.337 2.480 -1.304", "H 0.688 1.083 -0.615", "H 0.072 -0.391 0.832", "H -0.372 1.032 -2.061", "H -1.667 -0.213 -1.896"]}, "run_times": ["search by a learned potential (OrbMol-v2) plus a model of solvation, 2 runs (10 to 18 atoms): 170 to 1,174 s each on 16 vCPUs (AMD EPYC, Intel Xeon).", "convergence of saddles, with the descents to their ends, by B3LYP-D4 in C-PCM water, in PySCF, 7 runs (18 atoms): 321 to 864 s each on 8 vCPUs (AMD EPYC, Intel Xeon).", "relaxation of the lowest candidates by B3LYP-D4 in C-PCM water, in PySCF, 6 runs (18 atoms): 221 to 654 s each on 8 vCPUs (AMD EPYC, Intel Xeon).", "vibrations by B3LYP-D4 in C-PCM water, in PySCF, 12 runs (18 atoms): 221 to 415 s each on 16 vCPUs (AMD EPYC, Intel Xeon).", "def2-TZVPD single points in PySCF, in four functionals in SMD water, and in ωB97M-V also in C-PCM and a vacuum, 19 runs (2 to 18 atoms): 11 to 686 s each on 4 vCPUs (AMD EPYC, Intel Xeon).", "search by a learned potential (OrbMol-v2) plus a model of solvation, 4 runs (2 to 8 atoms): 11 to 22 s each on 4 vCPUs (AMD EPYC, Intel Xeon).", "relaxation of the lowest candidates by B3LYP-D4 in C-PCM water, in PySCF, 5 runs (2 to 10 atoms): 12 to 149 s each on 4 vCPUs (AMD EPYC, Intel Xeon).", "vibrations by B3LYP-D4 in C-PCM water, in PySCF, 5 runs (2 to 10 atoms): 7 to 96 s each on 4 vCPUs (AMD EPYC, Intel Xeon)."]}